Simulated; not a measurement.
{"formula": "Mg4CdS5", "space_group": "I-4m2", "property": "Seebeck coefficient against doping and temperature", "of": {"carriers": "electrons"}, "method": {"name": "Boltzmann equation at a constant relaxation time, on r²SCAN's bands with spin–orbit coupling", "program": "The DFT code and BoltzTraP2 26.3.1", "known_error": "In our only tests with gaps over 1 eV in r²SCAN, on three oxides and TiCoSb, whose gaps reach 2.2 eV, it fell short of all 14 measured coefficients, typically by a third. Our checks add no k-points between the lines that a note describes, so a value can occasionally be off by several times what they show, above all where many bands cross near an edge, as in a supercell."}, "notes": ["Each mass is that of one parabolic band with as many electrons and the same conductivity or Seebeck coefficient.", "The values without an axis are for grains of all orientations side by side.", "While one sign of carrier conducts, the coefficient depends on how the relaxation time changes with energy, and not on its length. The second set of values has scattering in proportion to the density of states, which in doped crystals missed measurements by more, nearly always falling short, and sometimes had the wrong sign.", "The highest power factor is sought among the dopings of 10¹⁷ to 10²¹ per cm³ that give the coefficient the carriers' own sign, and leave the Fermi level within 0.5 eV of the gap.", "Doping only moves the Fermi level in the static crystal's bands, which is crude at 10²¹ per cm³. Phonon drag and polarons are left out, and whether the crystal can be so doped or so heated isn't calculated.", "The remaining notes are on the crystal's structure and ground state.", "The gap in r²SCAN is typically 20 to 30% too narrow, by our tests."], "caution": "Some of these results are doubtful; see the notes after them.", "values": {"net_doping_per_cm3": [1e+18, 1e+19, 1e+20, 1e+21], "seebeck_coefficient_microvolt_per_K": {"300 K": [-335, -153, -42, null], "600 K": [-426, -234, -80, null], "900 K": [-479, -284, -112, null]}, "seebeck_coefficient_with_scattering_by_density_of_states_microvolt_per_K": {"300 K": [-288, -112, -14, null], "600 K": [-372, -182, -36, null], "900 K": [-422, -228, -63, null]}, "seebeck_coefficient_by_axis_microvolt_per_K": {"a": {"300 K": [-336, -154, -46, null], "600 K": [-430, -238, -89, null], "900 K": [-487, -292, -125, null]}, "c": {"300 K": [-333, -150, -30, null], "600 K": [-416, -222, -51, null], "900 K": [-456, -259, -69, null]}}, "conductivity_over_relaxation_time_1e18_per_ohm_m_s": {"300 K": [0.093, 0.91, 7.5, null], "600 K": [0.086, 0.85, 7.1, null], "900 K": [0.079, 0.77, 6.6, null]}, "conductivity_over_relaxation_time_by_axis_1e18_per_ohm_m_s": {"a": {"300 K": [0.097, 0.95, 8.3, null], "600 K": [0.092, 0.9, 8.0, null], "900 K": [0.086, 0.85, 7.7, null]}, "c": {"300 K": [0.084, 0.81, 5.9, null], "600 K": [0.075, 0.73, 5.2, null], "900 K": [0.064, 0.62, 4.3, null]}}, "fermi_level_above_the_conduction_band_bottom_eV": {"300 K": [-0.03, 0.04, 0.24, null], "600 K": [-0.13, 0.0, 0.23, null], "900 K": [-0.24, -0.06, 0.2, null]}, "conductivity_mass_in_electron_masses": {"300 K": [0.3, 0.31, 0.38, null], "600 K": [0.33, 0.33, 0.4, null], "900 K": [0.36, 0.36, 0.43, null]}, "seebeck_mass_in_electron_masses": {"300 K": [0.29, 0.29, 0.3, null], "600 K": [0.29, 0.3, 0.3, null], "900 K": [0.3, 0.3, 0.3, null]}, "highest_power_factor_over_relaxation_time_1e10_W_per_m_K2_s": {"300 K": 2.2, "600 K": 5.6, "900 K": 9.0}, "doping_at_that_power_factor_per_cm3": {"300 K": 1e+19, "600 K": 3e+19, "900 K": 5e+19}, "seebeck_coefficient_at_that_power_factor_microvolt_per_K": {"300 K": -133, "600 K": -143, "900 K": -156}, "gap_of_these_bands_eV": 3.23}, "structure": {"cell": {"a": 4.037, "c": 28.479}, "sites": [["Mg", "4e", 0, 0, 0.2009], ["Mg", "4e", 0, 0, 0.3974], ["Cd", "2a", 0, 0, 0], ["S", "2c", 0, 0.5, 0.25], ["S", "4f", 0, 0.5, 0.054], ["S", "4f", 0, 0.5, 0.6518]], "relaxed_in": "r²SCAN", "starting_structure": "a calculated one, made by putting other elements into a structure from the Materials Project or the Crystallography Open Database and relaxing it with the learned potential PET-OMat"}, "ground_state": {"method": "r²SCAN", "program": "dft", "energy_above_hull_meV_per_atom": 27, "magnetic_order": "none"}, "notes_on_the_results": {"notes": ["The bands have a gap of 3.23 eV, against a gap of 3.25 eV without spin–orbit coupling.", "The sums count the calculated bands' states within 1.2 eV of the band edges, with BoltzTraP2's limit on the Fermi function's argument (fd._FD_XMAX) set to 60. For the second set, our script finds the mean squared velocity at each energy in bins of 0.005 meV, on up to eight randomly shifted k-meshes.", "BoltzTraP2 interpolated the bands from 195 k-points that symmetry leaves distinct, and misses further points near the edges by about 2 meV. The crystal's lattice planes lie up to 14.2 Å apart, so each k-point near a band edge was put on a line of 12 across the zone, at right angles to those planes. As a check, the sums were repeated with lines of half as many, and with a Fourier series that is smoother from one line to the next, each time with other random shifts. That changes the given tables of Seebeck coefficients and conductivities by 1% or less, with a coefficient's size taken as at least 86 μV/K and at most 500.", "A null Seebeck coefficient at one doping is where the Fermi level would lie over 0.5 eV beyond the gap, which wasn't calculated.", "The remaining notes are on the crystal's structure and ground state.", "Another structure of this formula, one from Alexandria in space group P3m1, lies 6 meV per atom below the crystal."]}, "run_times": {"this_property": ["r²SCAN+SOC single point with band energies, 2 runs (10 atoms, 49 k-points): 12 s (bands at 30 k-points) and 26 s (bands at 75 k-points) on 16 vCPUs (AMD EPYC).", "r²SCAN+SOC single point with band energies, 2 runs (10 atoms, 49 k-points): 17 s (bands at 7 k-points) and 56 s (bands at 113 k-points) on 4 vCPUs (AMD EPYC).", "BoltzTraP2, band interpolation and Boltzmann transport, 3 runs (10 atoms, 26 bands): from 56 s to 62 s (both of those: 195 irreducible k-points) on 4 vCPUs (AMD EPYC), summing to 2.9 min.", "Together these used 27 vCPU-minutes."]}}